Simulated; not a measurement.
{"formula": "Ca2Pd4AlSn3", "space_group": "P-4m2", "property": "Mössbauer parameters", "of": {"nucleus": "119Sn"}, "method": {"name": "r²SCAN", "program": "dft", "known_error": "In our tests its isomer shifts missed 27 measured ones by 0.12 mm/s on average, and its splittings were typically a quarter off, and too large for tin(II)."}, "notes": ["The parameters are for atoms at rest. Velocities are for the γ ray of 23.87 keV. The splitting has the sign of eQVzz, for the excited level's tabulated quadrupole moment Q of −132 mb (Stone, IAEA, INDC(NDS)-0833, 2021). A site's number counts its element's sites in the structure's order.", "The isomer shift is against CaSnO₃ or SnO₂, from the density at the nucleus by a straight line that is fitted to the measured shifts of 27 sites. How well it ranks similar crystals hasn't been tested.", "Spin–orbit coupling is left out, which can move the gradients at and beside Sn. In our tests it moved some heavy elements' by next to nothing, and Bi's in Bi₂Se₃ by over half."], "values": {"sites": {"Sn1": {"isomer_shift_mm_per_s": 1.64, "quadrupole_splitting_mm_per_s": 0.54, "Vzz_1e21_V_per_m2": -6.46, "asymmetry": 0, "Vzz_axis": "along c"}, "Sn2": {"isomer_shift_mm_per_s": 1.81, "quadrupole_splitting_mm_per_s": 0.2, "Vzz_1e21_V_per_m2": -2.36, "asymmetry": 0.32, "Vzz_axis": "along c (towards a neighbouring Pd)"}}, "mean_isomer_shift_mm_per_s": 1.75}, "structure": {"cell": {"a": 4.406, "c": 11.025}, "sites": [["Ca", "2g", 0, 0.5, 0.252], ["Pd", "1a", 0, 0, 0], ["Pd", "1b", 0.5, 0.5, 0], ["Pd", "2g", 0, 0.5, 0.6292], ["Al", "1c", 0.5, 0.5, 0.5], ["Sn", "1d", 0, 0, 0.5], ["Sn", "2g", 0, 0.5, 0.867]], "relaxed_in": "r²SCAN", "starting_structure": "a calculated one from the Alexandria database"}, "ground_state": {"method": "r²SCAN", "program": "dft", "energy_above_hull_meV_per_atom": 72, "magnetic_order": "none"}, "notes_on_the_results": {"notes": ["At Sn2, a coarser mesh of k-points changes the quadrupole splitting by 0.02 mm/s.", "By Löwdin's projections, Sn1's valence shell holds 1.31 s and 2.89 p electrons, of which the p orbital along the axis of Vzz holds 1.07 electrons, and the two across it 0.91 each on average; Sn2's valence shell holds 1.42 s and 2.93 p electrons, of which the p orbital along the axis of Vzz holds 0.96 electrons, and the two across it 0.99 each on average. These counts move charge from anions to cations, so they compare only between sites with like neighbours, and to about 0.03 electron. In our tests an imbalance of under 0.2 electron followed the gradient poorly. In a few test crystals an s electron was worth about +3.6 mm/s of shift, and a p electron −0.4."]}, "run_times": {"this_property": ["r²SCAN single point with electric field gradients (10 atoms, 1,960 k-points): 38 s on 16 vCPUs (Intel Xeon).", "r²SCAN single point with electric field gradients (10 atoms, 800 k-points): 79 s on 4 vCPUs (Intel Xeon).", "r²SCAN single point (10 atoms, 384 k-points): 56 s on 4 vCPUs (Intel Xeon).", "Together these used 19 vCPU-minutes."]}}